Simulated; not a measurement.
{"formula": "YMg2Si2", "space_group": "I4/mmm", "property": "relaxed structure and formation energy", "method": {"name": "r²SCAN", "program": "dft", "known_error": "On alloys and other crystals with few anions or none in our tests, it missed measured formation enthalpies by 0.05 eV per atom and volumes by 1.5% on average. Its competing phases and elements may have used any of our builds. Put on one zero, their energies agreed within 0.13 meV per atom in nine of ten, but about one magnetic run in fifty ended in another state."}, "notes": ["A learned potential took the relaxation's first steps, and DFT finished it. No distortion of lower symmetry was looked for, except any that an order of spins or orbitals brings, so the crystal may be unstable against one.", "The hull is built from a list of measured and predicted phases of these elements, in the same method. Most of those were relaxed by a learned potential and then loosely by DFT, which in a few left the potential's cell as it was.", "In our tests the cohesive energies of 22 transition metals missed by 0.4 eV per atom on average, and a compound carries its elements' errors in proportion.", "The states at the Fermi level are averaged over about 0.1 eV.", "The formation energy is relative to hcp Y (ferromagnetic in r²SCAN, unlike the real metal; the moments lower that metal by about 40 meV per Y atom), hcp Mg and diamond Si."], "caution": "Some of these results are doubtful; see the notes after them.", "structure": {"cell": {"a": 4.18, "c": 11.514}, "sites": [["Y", "2a", 0, 0, 0], ["Mg", "4d", 0, 0.5, 0.25], ["Si", "4e", 0, 0, 0.3983]], "relaxed_in": "r²SCAN", "before_relaxation": {"source": "a calculated one from the Open Quantum Materials Database", "space_group": "I4/mmm", "cell": {"a": 4.176, "c": 11.575}, "sites": [["Y", "2a", 0, 0, 0], ["Mg", "4d", 0, 0.5, 0.25], ["Si", "4e", 0, 0, 0.3985]]}}, "values": {"formation_energy_eV_per_atom": -0.399, "energy_above_hull_meV_per_atom": 93, "cohesive_energy_eV_per_atom": 3.77, "band_gap_eV": 0.0, "states_at_fermi_level_per_eV_per_atom": 0.39, "unenhanced_sommerfeld_coefficient_mJ_per_K2_per_mol_of_atoms": 0.91, "density_g_per_cm3": 3.2, "volume_Å3_per_atom": 20.12, "magnetic_order": "none", "dimensions_of_bonding": 3, "is_polar": false, "nearest_neighbours_Å": {"Si–Si": 2.34, "Mg–Si": 2.7, "Y–Si": 3.18}, "neighbours": {"Y": "8 Si at 3.18 Å and 8 Mg at 3.56 Å", "Mg": "4 Si at 2.70 Å, 4 Mg at 2.96 Å and 4 Y at 3.56 Å", "Si": "1 Si at 2.34 Å, 4 Mg at 2.70 Å and 4 Y at 3.18 Å"}, "lowest_mixture_of_other_formulas": [{"formula": "Mg2Si", "space_group": "Fm-3m", "share_of_atoms": 0.491, "formation_energy_eV_per_atom": -0.204, "structure_is_from": "the Materials Project"}, {"formula": "Y2MgSi2", "space_group": "P4/mbm", "share_of_atoms": 0.364, "formation_energy_eV_per_atom": -0.786, "structure_is_from": "the Materials Project"}, {"formula": "Y3Si5", "space_group": "P-62c", "share_of_atoms": 0.145, "formation_energy_eV_per_atom": -0.725, "structure_is_from": "our own calculations"}], "energy_above_that_mixture_meV_per_atom": 93}, "notes_on_the_results": {"notes": ["Another structure of this formula, one built by analogy with a form of CeMg₂Si₂, in space group P4/mmm, lies 29 meV per atom below the crystal. That structure has a formation energy of −0.427 eV per atom and 20.2 Å³ per atom, and is listed with 5 atoms in its primitive cell. On its own mesh of k-points, that structure's gap is zero in r²SCAN.", "No lower state came from starting with parallel or opposed spins."]}, "run_times": {"relaxation_and_ground_state": ["The learned potential PET-MAD, first guess at the structure, which DFT may not use (5 atoms): 8 s on 4 vCPUs (Intel Xeon).", "r²SCAN single point, 7 runs: from 5 s (5 atoms, 288 k-points, light settings) to 11 s (10 atoms, 144 k-points, spin-polarised, light settings) on 4 vCPUs, summing to 54 s.", "r²SCAN single point (10 atoms, 144 k-points, spin-polarised, light settings): 6 s on 16 vCPUs (Intel Xeon).", "r²SCAN relaxation (5 atoms, 400 k-points, 5 steps): 9 s on 4 vCPUs (Intel Xeon).", "r²SCAN single point with band energies (5 atoms, 512 k-points, bands at 187 k-points): 11 s on 4 vCPUs (Intel Xeon).", "Together these used 7.1 vCPU-minutes."]}}